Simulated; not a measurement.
{"material": "amorphous C₈₁H₁₉ at 2.206 g/cm³", "nominal_atomic_percent": {"C": 81.0, "H": 19.0}, "how_its_cells_were_made": "Learned potentials (NEPs) cooled 6 melts of about 116 atoms (starting temperature 4000 K) at 35 to 560 K/ps, at the stated density. Of several coolings of each, the amorphous one of lowest energy was annealed by the learned potential PET-MAD. The amorphous ones were 6 from NEP89. VASP, in r²SCAN+rVV10 without spin, then relaxed each glass's atoms at 0 K. Springs hindered gas molecules from forming while it was hot. The density is an input. So fast a quench leaves far more dangling bonds than a real film has, and the composition may really crystallise or unmix.", "cell": "Number 4 of 6. One cell's values scatter about the glass's.", "atoms_in_the_cell": {"C": 94, "H": 22}, "structure": {"method": "A learned potential's quench, last relaxed in r²SCAN+rVV10 by our DFT code.", "cubic_cell_side_angstrom": 9.534, "positions_angstrom": {"C": [[4.43, 7.83, 1.15], [2.68, 9.18, 5.09], [8.09, 0.91, 3.72], [3.01, 7.48, 0.88], [1.2, 9.53, 7.16], [5.14, 1.16, 8.55], [2.38, 3.18, 0.87], [1.04, 8.17, 7.24], [3.1, 3.45, 4.93], [4.38, 3.29, 2.73], [3.39, 7.11, 6.34], [3.48, 8.12, 5.25], [5.47, 3.25, 4.92], [0.77, 6.26, 8.93], [3.19, 4.7, 7.73], [6.24, 9.47, 6.27], [5.47, 6.95, 1.32], [6.89, 3.45, 8.43], [8.89, 3.76, 3.15], [0.01, 2.96, 4.14], [6.15, 0.12, 8.64], [5.43, 3.98, 3.61], [8.69, 1.97, 1.37], [1.0, 0.77, 4.61], [2.03, 9.42, 2.46], [1.77, 0.55, 5.92], [0.04, 7.33, 2.57], [6.84, 8.59, 2.53], [0.61, 0.13, 2.16], [9.16, 5.13, 3.44], [1.07, 6.39, 5.41], [0.46, 1.41, 1.63], [6.31, 2.15, 5.17], [3.44, 2.74, 9.33], [5.73, 1.0, 3.26], [0.45, 5.25, 4.62], [1.36, 7.52, 8.53], [7.04, 2.83, 0.13], [1.06, 0.95, 8.23], [7.36, 0.33, 9.27], [4.29, 2.81, 7.02], [1.35, 4.04, 0.14], [3.53, 3.34, 8.09], [4.07, 5.71, 8.18], [8.02, 9.22, 3.01], [7.35, 3.81, 1.14], [0.51, 3.49, 8.64], [2.42, 4.89, 6.62], [6.08, 1.35, 6.28], [6.06, 8.75, 7.4], [9.37, 1.54, 4.19], [0.46, 7.43, 6.05], [6.74, 5.07, 7.14], [1.42, 5.42, 0.32], [4.69, 9.15, 1.53], [9.24, 8.69, 2.54], [5.76, 9.45, 2.37], [3.13, 3.0, 3.49], [2.36, 6.17, 6.09], [7.85, 3.93, 7.29], [1.38, 7.09, 2.18], [9.25, 5.74, 8.2], [7.5, 6.16, 2.0], [5.15, 5.25, 9.06], [6.81, 1.45, 3.98], [5.19, 1.8, 7.3], [7.72, 1.59, 0.4], [2.48, 7.98, 9.14], [2.18, 6.1, 1.38], [6.67, 7.31, 1.96], [2.26, 8.06, 2.03], [7.56, 6.8, 5.58], [2.94, 5.32, 2.42], [0.64, 2.22, 7.94], [2.0, 3.85, 5.64], [6.67, 6.41, 6.71], [6.08, 4.55, 8.25], [1.74, 1.93, 1.37], [8.3, 8.72, 9.18], [9.09, 4.39, 8.04], [3.08, 3.85, 2.21], [4.31, 3.32, 5.67], [3.87, 0.74, 1.1], [4.33, 6.81, 7.37], [8.72, 6.21, 2.69], [8.37, 3.24, 1.93], [8.63, 7.89, 5.69], [5.67, 5.66, 0.71], [2.67, 0.92, 1.66], [5.74, 7.32, 7.27], [4.21, 1.57, 9.52], [0.77, 3.92, 4.95], [6.9, 5.13, 1.27], [1.98, 0.12, 3.92]], "H": [[6.89, 7.07, 4.75], [8.04, 5.88, 5.26], [7.85, 7.79, 9.51], [4.75, 1.3, 3.57], [3.06, 8.75, 8.65], [4.81, 2.53, 2.11], [2.32, 1.45, 6.19], [3.93, 5.77, 2.53], [8.71, 8.34, 4.71], [8.33, 8.7, 6.34], [3.92, 7.73, 4.33], [2.46, 5.48, 3.38], [8.6, 6.42, 7.69], [2.72, 2.01, 3.4], [6.4, 3.93, 3.16], [5.19, 5.03, 3.8], [0.33, 2.34, 6.91], [1.23, 0.62, 9.23], [6.28, 8.97, 5.3], [8.02, 3.26, 6.45], [8.57, 8.58, 8.14], [9.22, 8.87, 0.18]]}}, "density": {"method": "It's an input.", "g_per_cm3": 2.21}, "pressure": {"method": "The static pressure at that density, in r²SCAN+rVV10 by our DFT code.", "known_error": "It was within 1.5 GPa of VASP's in 19 films. It depends on the quench, and isn't a prediction of a deposited film's stress.", "gpa": 7.9}, "thermal_conductivity": {"method": "Calculated by the harmonic theory of Allen and Feldman, in r²SCAN+rVV10 without spin, by our plane-wave PAW DFT code. That relaxed the cell's atoms again at its volume, to 0.003 eV/Å, and found its force constants by perturbation theory, at 500 eV and the k-point (¼, ¼, ¼). They were interpolated to 4×4×4 wavevectors. The long-ranged forces of the Born charges are left out in this cell, where the filled and empty levels at that k-point, which may be a defect's, lie within 0.5 eV, and the levels there are smeared by 0.05 eV. A mode's diffusivity sums its couplings to the others by the heat flux, and we gave that sum's delta function a Gaussian's standard deviation of 2.6 meV, which is four spacings of the lower half of the modes. The modes have Bose–Einstein statistics, and the structure is frozen at every temperature. Anharmonicity, the long free paths of sound waves, any electrons' heat and a film's interfaces are left out.", "known_error": "It failed its check, and can read far too low. For 17 films of silicon nitride, silicon and carbon at room temperature, it gave a median 0.7 of the measured value, and 0.4 to 1.0 for eight in ten. It told them apart no better than one constant does. Hydrogenated silicon came out at a third of the measured value, and a bulk diamond-like carbon at under a tenth. Three carbon films read 0.8 to 1.5 at room temperature, and 0.4 to 0.9 at 100 K.", "cautions": ["Some of these results are doubtful; see the notes after them."], "at_300_k_w_per_m_k": 1.51, "along_x_y_and_z_at_300_k_w_per_m_k": [1.42, 1.77, 1.33], "by_temperature_w_per_m_k": {"100 K": 0.395, "150 K": 0.701, "200 K": 1.0, "250 K": 1.27, "300 K": 1.51, "400 K": 1.87, "500 K": 2.11, "600 K": 2.28}, "notes_on_the_results": {"cautions": ["In this cell, halving or doubling the Gaussian changes the value at 100 K by 16%."]}}, "run_times": ["r²SCAN+rVV10 relaxation, perturbation theory and Allen–Feldman sums in our DFT code (116 atoms): 395 s on 16 vCPUs (AMD EPYC)."]}